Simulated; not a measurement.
{"material": "amorphous SiO₂/largely crystalline HfO₂ with an oxide layer of 50% P and 50% Y", "family": "dipole layers between amorphous silica and largely crystalline hafnia", "design": {"dopant": "P", "codopant": "Y", "share": 50}, "added_cations_1e14_per_cm2": {"P": 3.63, "Y": 3.63}, "method": "Learned potentials made this structure. NEP89 quenched the two films, and PET-MAD relaxed them, and then, with every mass set to 25 u, melted the middle of the stack at 5000 K, held it at 3200 K for 4.5 ps, cooled it to 1400 K in 9 ps and then to 100 K, and relaxed it. r²SCAN at 500 eV (PAW, Γ point, dipole correction) then relaxed it for up to 12 steps, towards 0.12 eV/Å. Atoms tagged 0 stayed where the potentials put them, and those tagged 2 moved as one body. A threshold shift is the vacuum step of a blank, which is the same stack with a layer of HfO₂, less this stack's. In trials with P alone, no chain of bonds joined the silica to the hafnia in 3 of 16 cells. The shift of such a cell is that of two separate faces with the oxide between them, and not of a bonded gate stack.", "check_against_measurements": "This method missed its check: for six elements, differences between mean shifts were 0.32 V off, where 0.25 was allowed and predicting no change gives 0.44. That supports a large change's direction, and not its size. The other quantities are unchecked. No measured shift was compared for P. Measured with Y alone, in other stacks: −0.14 V for 0.1 nm of its oxide, and −0.22 V for 0.7 nm (Zheng et al., IEEE Transactions on Electron Devices, 2022).", "limits": "There is no silicon channel, gate metal or fixed charge, and the layer was put at the interface by hand. The potentials have no explicit long-range electrostatics. PET-MAD's energies favour large dipoles more than r²SCAN's do, so it probably exaggerates differences between layers. The slab's free faces can set its gap.", "note": "This is one small glass. Its step scatters by about 0.8 V from glass to glass, so only the mean of many is a prediction. A state's shares are as the DFT code divides it among the atoms, and another division would give other shares.", "caution": "Some of these results are doubtful; see the notes after them.", "zero_of_the_shifts": "The blank only adds HfO₂ to HfO₂, which should shift nothing, yet its vacuum step lies 0.26 ± 0.05 V from that of the stack with no layer, for an unknown cause. So the zero of these shifts is unsure by about that much, and those from the blank were mostly more negative than the measured ones.", "threshold_shift_of_all_cells_V": {"mean": -0.352, "standard_error": 0.103, "cells": 126, "mean_from_the_stack_with_no_layer": -0.091}, "r2SCAN": {"vacuum_step_hafnia_less_silica_eV": -2.32, "slab_gap_eV": 3.992, "highest_filled_state_shares": {"O": 0.95, "Si": 0.02, "Hf": 0.01, "P": 0.0, "Y": 0.02}, "lowest_empty_state_shares": {"O": 0.39, "Si": 0.0, "Hf": 0.61, "P": 0.0, "Y": 0.0}, "threshold_shift_V": 0.495, "largest_force_left_eV_per_angstrom": 0.064, "dopants": {"P": {"effective_coordination_number": 3.93, "oxygen_bond_angstrom": 1.534, "share_of_its_oxygens_on_Si": 0.25, "share_of_its_oxygens_on_Hf": 0.38}, "Y": {"effective_coordination_number": 4.43, "oxygen_bond_angstrom": 2.208, "share_of_its_oxygens_on_Si": 0.35, "share_of_its_oxygens_on_Hf": 0.35}}, "Si_O_Si_bridges": 43, "oxygens_on_one_Si": 10, "O_O_bonds": 0}, "structure_from_the_learned_potentials": {"cell_angstrom": [10.5, 10.5, 30.0], "elements": "O Si O O O O O O Si Si O O O Si O O O Si O O Si O O O Si Si O Si Si Si Si O O O O O O Si Si O Si O Si O O O O O Si Si O O O Si O O O Si O O Si O Si O O Si Si O O O O O Hf O O O Hf O O O O O O O O O Hf O Hf O O O O O O O Hf O O O O O Hf O Hf O O O Hf O Hf Hf Hf O O O Hf O Hf Hf O O O Hf Hf O Hf O Hf O O Hf O O O Hf O Hf Hf Hf O Hf O O P O P O O Y Y Y O O O O O O O O P O Y O O P O O", "tags": "110000110001111101010001101100011000100010010101110001001001010101101000212111222211222212122122111221111212222212121111211221222122111112122111111111111111111111111111", "positions_angstrom": [[8.836, 2.827, 14.384], [0.722, 1.296, 9.446], [7.84, 9.416, 5.815], [8.157, 5.403, 7.604], [1.144, 0.239, 6.062], [3.814, 4.537, 5.802], [7.139, 8.723, 10.127], [6.488, 0.865, 9.955], [5.002, 1.686, 6.337], [2.759, 5.348, 6.765], [5.724, 2.92, 5.592], [8.595, 0.127, 14.404], [4.69, 9.422, 10.402], [3.981, 8.639, 11.648], [6.691, 4.514, 11.969], [5.004, 8.559, 12.939], [7.448, 3.324, 9.113], [7.55, 5.663, 12.765], [1.737, 1.59, 8.184], [3.345, 7.211, 11.182], [8.158, 5.497, 5.977], [0.932, 2.723, 5.864], [3.029, 6.828, 6.184], [9.488, 4.86, 9.961], [2.634, 5.952, 12.022], [9.995, 9.21, 8.867], [9.723, 8.499, 10.313], [0.17, 4.121, 10.841], [6.322, 9.556, 6.381], [4.019, 7.942, 6.799], [8.679, 4.283, 8.655], [5.374, 5.692, 10.107], [8.052, 6.824, 11.729], [1.177, 5.092, 6.664], [6.14, 9.698, 7.999], [0.122, 8.522, 5.819], [2.687, 1.741, 12.708], [4.744, 5.787, 8.661], [5.435, 4.437, 6.046], [9.903, 0.354, 8.917], [5.244, 4.492, 11.211], [5.652, 0.36, 5.721], [0.051, 3.935, 6.442], [3.898, 4.846, 12.083], [9.838, 3.474, 7.836], [5.16, 3.107, 10.342], [8.956, 8.503, 7.855], [1.306, 0.456, 10.721], [1.918, 0.42, 12.246], [6.146, 2.323, 9.292], [4.578, 7.365, 8.236], [5.369, 8.294, 5.967], [9.338, 4.465, 5.488], [8.316, 8.285, 11.112], [8.583, 6.984, 5.577], [2.973, 9.179, 6.708], [0.548, 2.788, 10.032], [1.333, 9.26, 6.666], [5.412, 1.902, 7.883], [6.593, 6.108, 13.932], [9.041, 8.372, 6.233], [8.252, 9.393, 12.315], [1.845, 1.586, 6.564], [7.156, 8.613, 14.435], [5.596, 4.886, 7.608], [5.52, 8.88, 14.453], [6.079, 9.818, 9.615], [3.397, 1.702, 6.155], [2.07, 6.672, 13.352], [3.217, 5.222, 8.348], [0.969, 8.95, 8.222], [6.674, 5.241, 5.347], [6.453, 7.777, 24.226], [2.765, 5.327, 17.207], [10.41, 6.038, 24.6], [4.308, 4.129, 18.611], [7.792, 9.509, 19.028], [1.086, 1.98, 19.493], [2.352, 9.534, 24.647], [5.156, 9.526, 24.596], [2.67, 4.279, 22.823], [10.451, 4.29, 22.636], [3.963, 9.466, 21.05], [6.217, 2.252, 20.081], [2.352, 6.028, 24.641], [7.926, 0.78, 22.835], [6.452, 0.777, 24.223], [7.598, 9.53, 24.653], [0.19, 4.2, 20.499], [10.457, 0.781, 22.639], [7.155, 7.58, 19.771], [10.402, 2.541, 24.59], [2.676, 0.779, 22.832], [4.361, 7.821, 18.629], [5.207, 7.771, 22.638], [7.929, 7.784, 22.842], [4.522, 9.547, 17.043], [2.92, 2.782, 16.869], [8.744, 0.832, 19.2], [5.199, 4.276, 22.63], [2.346, 2.533, 24.642], [5.145, 10.256, 15.178], [4.788, 0.744, 20.409], [1.214, 9.743, 20.956], [1.937, 1.045, 17.821], [10.459, 7.795, 22.647], [4.925, 7.878, 15.654], [7.923, 4.285, 22.83], [3.79, 6.028, 23.113], [7.593, 2.53, 24.641], [9.041, 6.034, 23.126], [1.202, 4.282, 24.22], [2.981, 6.187, 19.063], [5.205, 0.773, 22.635], [7.679, 2.641, 17.357], [5.155, 6.022, 24.592], [5.281, 8.038, 20.447], [6.329, 9.893, 20.378], [0.257, 8.105, 20.613], [8.29, 6.035, 19.057], [5.151, 2.529, 24.589], [9.463, 4.282, 18.929], [3.869, 0.485, 18.627], [1.208, 7.784, 24.23], [1.203, 0.783, 24.224], [4.36, 6.057, 20.749], [3.792, 9.53, 23.118], [7.598, 6.027, 24.651], [9.036, 2.534, 23.116], [6.992, 4.672, 19.825], [10.408, 9.542, 24.611], [3.786, 2.53, 23.112], [3.903, 2.525, 21.029], [9.402, 2.563, 21.015], [9.148, 9.439, 20.915], [7.988, 2.758, 19.21], [1.957, 4.808, 20.079], [6.448, 4.278, 24.218], [10.419, 0.695, 20.497], [9.045, 9.534, 23.13], [2.677, 7.782, 22.835], [5.169, 4.028, 20.473], [6.369, 9.824, 17.729], [9.689, 6.067, 20.85], [3.694, 4.087, 17.156], [1.384, 5.133, 11.247], [8.462, 9.254, 13.858], [0.55, 1.532, 16.429], [9.022, 9.687, 17.067], [1.858, 2.042, 14.686], [8.885, 1.404, 16.112], [6.122, 6.016, 15.917], [1.59, 7.414, 19.364], [9.942, 3.408, 12.145], [7.716, 6.19, 17.261], [8.971, 5.162, 13.496], [0.981, 0.12, 13.582], [0.604, 3.854, 14.285], [0.616, 9.961, 18.405], [2.714, 10.283, 16.407], [9.721, 3.792, 13.652], [4.792, 4.277, 16.142], [1.263, 8.474, 14.306], [9.617, 8.295, 14.068], [0.591, 8.237, 16.506], [10.284, 8.953, 17.541], [9.602, 8.019, 18.682], [2.731, 9.478, 12.273]]}, "structure_after_r2SCAN": {"cell_angstrom": [10.5, 10.5, 30.0], "elements": "O Si O O O O O O Si Si O O O Si O O O Si O O Si O O O Si Si O Si Si Si Si O O O O O O Si Si O Si O Si O O O O O Si Si O O O Si O O O Si O O Si O Si O O Si Si O O O O O Hf O O O Hf O O O O O O O O O Hf O Hf O O O O O O O Hf O O O O O Hf O Hf O O O Hf O Hf Hf Hf O O O Hf O Hf Hf O O O Hf Hf O Hf O Hf O O Hf O O O Hf O Hf Hf Hf O Hf O O P O P O O Y Y Y O O O O O O O O P O Y O O P O O", "tags": "110000110001111101010001101100011000100010010101110001001001010101101000212111222211222212122122111221111212222212121111211221222122111112122111111111111111111111111111", "positions_angstrom": [[8.792, 2.95, 14.329], [0.72, 1.283, 9.416], [7.84, 9.416, 5.815], [8.157, 5.403, 7.604], [1.144, 0.239, 6.062], [3.814, 4.537, 5.802], [7.09, 8.683, 10.058], [6.492, 0.86, 9.955], [5.002, 1.686, 6.337], [2.759, 5.348, 6.765], [5.724, 2.92, 5.592], [8.511, 0.249, 14.198], [4.636, 9.444, 10.313], [3.954, 8.595, 11.522], [6.71, 4.509, 11.954], [5.032, 8.45, 12.748], [7.448, 3.324, 9.113], [7.581, 5.685, 12.691], [1.737, 1.59, 8.184], [3.296, 7.184, 11.047], [8.158, 5.497, 5.977], [0.932, 2.723, 5.864], [3.029, 6.828, 6.184], [9.491, 4.858, 9.956], [2.633, 5.945, 11.949], [9.995, 9.21, 8.867], [9.715, 8.503, 10.307], [0.175, 4.103, 10.809], [6.322, 9.556, 6.381], [4.019, 7.942, 6.799], [8.679, 4.283, 8.655], [5.396, 5.691, 10.098], [8.059, 6.82, 11.635], [1.177, 5.092, 6.664], [6.14, 9.698, 7.999], [0.122, 8.522, 5.819], [2.714, 1.707, 12.594], [4.744, 5.787, 8.661], [5.435, 4.437, 6.046], [9.903, 0.354, 8.917], [5.264, 4.491, 11.195], [5.652, 0.36, 5.721], [0.051, 3.935, 6.442], [3.914, 4.864, 12.056], [9.838, 3.474, 7.836], [5.164, 3.106, 10.335], [8.956, 8.503, 7.855], [1.36, 0.396, 10.618], [1.95, 0.389, 12.131], [6.149, 2.317, 9.289], [4.578, 7.365, 8.236], [5.369, 8.294, 5.967], [9.338, 4.465, 5.488], [8.276, 8.285, 11.036], [8.583, 6.984, 5.577], [2.973, 9.179, 6.708], [0.542, 2.756, 10.03], [1.333, 9.26, 6.666], [5.412, 1.902, 7.883], [6.631, 6.186, 13.843], [9.041, 8.372, 6.233], [8.137, 9.428, 12.194], [1.845, 1.586, 6.564], [7.099, 8.725, 14.35], [5.596, 4.886, 7.608], [5.46, 8.866, 14.255], [6.059, 9.825, 9.594], [3.397, 1.702, 6.155], [2.08, 6.691, 13.264], [3.217, 5.222, 8.348], [0.969, 8.95, 8.222], [6.674, 5.241, 5.347], [6.257, 7.821, 23.896], [2.583, 5.371, 16.868], [10.213, 6.082, 24.269], [4.177, 4.253, 18.267], [7.608, 9.546, 18.696], [0.897, 2.038, 19.241], [2.155, 9.578, 24.317], [4.96, 9.57, 24.266], [2.473, 4.323, 22.493], [10.254, 4.334, 22.306], [3.778, 9.516, 20.721], [6.012, 2.311, 19.776], [2.156, 6.073, 24.31], [7.729, 0.824, 22.505], [6.255, 0.821, 23.893], [7.401, 9.575, 24.322], [0.012, 4.205, 20.164], [10.26, 0.825, 22.309], [6.956, 7.63, 19.436], [10.205, 2.586, 24.26], [2.479, 0.823, 22.501], [4.189, 7.874, 18.3], [5.01, 7.815, 22.308], [7.732, 7.828, 22.512], [4.357, 9.603, 16.751], [2.716, 2.811, 16.695], [8.558, 0.897, 18.814], [5.003, 4.32, 22.3], [2.149, 2.577, 24.311], [4.951, 10.252, 14.883], [4.608, 0.796, 20.092], [1.003, 9.798, 20.677], [1.746, 1.063, 17.581], [10.262, 7.839, 22.317], [4.838, 7.884, 15.452], [7.726, 4.329, 22.5], [3.594, 6.072, 22.783], [7.396, 2.575, 24.311], [8.844, 6.078, 22.796], [1.006, 4.327, 23.889], [2.806, 6.236, 18.728], [5.009, 0.817, 22.305], [7.403, 2.732, 17.07], [4.958, 6.066, 24.261], [5.091, 8.09, 20.121], [6.141, 9.943, 20.032], [0.079, 8.154, 20.3], [8.12, 6.074, 18.781], [4.954, 2.573, 24.258], [9.275, 4.309, 18.618], [3.698, 0.52, 18.324], [1.011, 7.828, 23.899], [1.006, 0.827, 23.894], [4.142, 6.112, 20.427], [3.595, 9.574, 22.788], [7.401, 6.071, 24.32], [8.839, 2.578, 22.786], [6.797, 4.729, 19.539], [10.211, 9.586, 24.28], [3.59, 2.574, 22.782], [3.703, 2.576, 20.698], [9.178, 2.594, 20.697], [8.946, 9.492, 20.573], [7.768, 2.822, 18.901], [1.755, 4.849, 19.704], [6.251, 4.322, 23.888], [10.201, 0.737, 20.181], [8.848, 9.578, 22.8], [2.48, 7.826, 22.504], [4.974, 4.081, 20.154], [6.208, 9.92, 17.398], [9.508, 6.1, 20.542], [3.498, 4.123, 16.843], [1.396, 5.104, 11.2], [8.388, 9.346, 13.725], [0.383, 1.554, 16.224], [8.889, 9.665, 16.76], [1.804, 1.996, 14.516], [8.719, 1.456, 15.945], [5.926, 5.961, 15.724], [1.462, 7.487, 19.104], [9.951, 3.396, 12.116], [7.558, 6.195, 16.993], [9.028, 5.234, 13.39], [0.942, 0.127, 13.412], [0.613, 3.892, 14.226], [0.428, 9.976, 18.156], [2.535, 10.36, 16.098], [9.734, 3.852, 13.595], [4.54, 4.224, 15.768], [1.224, 8.507, 14.146], [9.555, 8.409, 13.944], [0.509, 8.231, 16.306], [10.136, 8.947, 17.276], [9.443, 8.01, 18.392], [2.742, 9.438, 12.223]]}, "notes_on_the_results": {"known_limit": "The melt's height was fixed by an assumed volume for each oxide, mostly near its crystal's, so the added thickness largely repeats that input, and says little about which volumes suit a glass. Also, the blank's own HfO₂ opens about two Si–O–Si bridges a cell, and leaves about four more oxygens on one Si, so a gain in bridges against the blank needn't mean that a layer makes any. "}, "run_times": ["melt and quench of 2 cells with the learned potential PET-MAD, 64 runs (168 atoms): 2,067 to 4,628 s each on 4 vCPUs (AMD EPYC, Intel Xeon).", "r²SCAN relaxation, 128 runs (168 atoms): 126 to 1,154 s each on 16 vCPUs (AMD EPYC, Intel Xeon).", "HSE06 single point, 4 runs (168 atoms): 426 to 1,003 s each on 16 vCPUs (AMD EPYC, Intel Xeon)."]}